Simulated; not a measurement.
{"formula": "Y2O3", "space_group": "Ia-3", "property": "doping limits", "method": {"name": "r²SCAN supercells of the charged native defects, at one k-point, corrected for their size, and set against HSE06's band edges, with the energies of some that come near setting a limit from a larger supercell of 160 atoms", "program": "VASP 6.6.1, with our DFT code for the band edges and the permittivity, and pydefect 0.10.1 for the correction", "known_error": "Where two crystals' limits differed by 0.75 eV or more, the one with the lower value had reached the higher measured carrier density in 26 of 26 p-type pairs, mostly against three oxides, and 36 of 47 n-type ones, and in wide gaps the limits can be too hopeful by 0.7 eV or more."}, "notes": ["The limits are from vacancies of Y and O; interstitial Y and O; the antisites O on Y and Y on O. Net charges are in brackets, with any spin. With its electrons paired, each is taken at its usual charges, or, if it has none, at growing charges of both signs, up to one that is too great for it, and beyond 4 only as far as its ions' full charges lead. Unpaired electrons are tried where one of those states has a level for them. A listed state needn't be the defect's stable one anywhere in the gap, and at a high charge may include carriers that the host traps beside it. The supercell has 80 atoms, and its images lie 10.6 Å apart. There, at one mean-value k-point, away from Γ, VASP relaxed 59 defect structures with PBEsol, and then, with r²SCAN, each defect's best at each charge that it held. A relaxation stops, often at its first step in the second functional, once it is predicted to gain under 4 meV more in the first or 8 meV in the second, and that gain is counted. One that runs out of steps may have up to 50 meV left. The size correction (after Kumagai and Oba) uses a static permittivity of 12.8.", "A limit is the Fermi level at which the first of these native defects costs nothing, and says nothing of whether a dopant dissolves or is shallow.", "The remaining notes are on the crystal's structure and ground state.", "The gap in r²SCAN is typically 20 to 30% too narrow, by our tests."], "caution": "Some of these results are doubtful; see the notes after them.", "structure": {"cell": {"a": 10.61}, "sites": [["Y", "8a", 0, 0, 0], ["Y", "24d", 0.2826, 0, 0.25], ["O", "48e", 0.0983, 0.1408, 0.6299]], "relaxed_in": "r²SCAN", "starting_structure": "a measured one from the Crystallography Open Database"}, "values": {"host_band_gap_eV": 5.65, "p_type_limit_above_valence_band_eV": 0.64, "n_type_limit_below_conduction_band_eV": 0.02, "growth_for_these_limits": "the best for each doping", "are_only_lower_bounds": true}, "ground_state": {"method": "r²SCAN", "program": "our DFT code", "energy_above_hull_meV_per_atom": 0, "magnetic_order": "none"}, "notes_on_the_results": {"notes": ["Aligned by the mean electrostatic potential, HSE06's valence-band top lies 0.74 eV below r²SCAN's, and its conduction-band bottom 0.24 eV above r²SCAN's, whose gap is 4.67 eV with the supercell's settings. The chemical potentials are bounded by the crystal's competing phases, calculated in our DFT code with r²SCAN at 0 K, and by O₂ at 1000 K and 1 bar, with free energies from CODATA and the NIST-JANAF tables. Any lower form of its own formula is ignored.", "With r²SCAN, VASP also relaxed the defects that come within 0.2 eV of setting a limit in a larger supercell, of 160 atoms whose images lie 15.0 Å apart, and corrected them likewise. That changed their energies by +0.03 eV for the O vacancy (2+) and −0.13 eV for interstitial O (2−). The results include those changes, while the structures and the other defects' energies are the first cell's. The first cell alone gave a p-type limit of 0.65 eV and an n-type limit of −0.05 eV. In our tests, doubling the cell once more moved such defects' pinning levels by 0.03 eV on average, either way, and by 0.16 at most.", "p-type limit: 0.64 eV, counted from the valence-band top into the gap. With the Fermi level there, the O vacancy (2+) costs nothing. This is in the growth that favours p-type doping most, with chemical potentials, counted from the elements at 0 K, of −8.03 eV for Y and −1.10 eV for O, in equilibrium with O₂ gas at 1000 K and 1 bar.", "In that growth, with the Fermi level at the valence-band top, the formation energies, in the order in which the donors would pin it, are −1.28 eV for the O vacancy (2+), −0.50 eV for interstitial Y (3+), 1.82 eV for Y on O (5+), 3.39 eV for Y on O (4+, spin 1/2), 3.36 eV for interstitial Y (2+, spin 1/2), 1.69 eV for the O vacancy (+, spin 1/2), 6.23 eV for Y on O (3+), 5.10 eV for O on Y (2+, spin 3/2), 10.05 eV for Y on O (2+, spin 1/2), 5.81 eV for O on Y (+, spin 1) and 14.56 eV for Y on O (+, spin 1). Around the O vacancy (2+), its 4 nearest Y (at first 2.25 to 2.33 Å away) move about 0.25 Å outwards.", "n-type limit: 0.02 eV, counted from the conduction-band bottom into the gap. With the Fermi level there, interstitial O (2−) costs nothing. The mean of this limit and that from DD-RSH-CAM's edge is too near zero to tell whether n-type doping is hindered. This is in the growth that favours n-type doping most, with chemical potentials, counted from the elements at 0 K, of 0.00 eV for Y and −6.45 eV for O, in equilibrium with elemental Y.", "In that growth, with the Fermi level at the conduction-band bottom, the formation energies, in the order in which the acceptors would pin it, are −0.03 eV for interstitial O (2−), 2.23 eV for the Y vacancy (3−), 3.95 eV for O on Y (5−), 5.89 eV for Y on O (4−, spin 3/2), 6.66 eV for O on Y (4−, spin 1/2), 5.49 eV for Y on O (3−, spin 1), 5.47 eV for Y on O (2−, spin 1/2), 9.07 eV for O on Y (3−), 6.24 eV for the Y vacancy (2−, spin 1/2), 3.91 eV for interstitial O (−, spin 1/2), 5.61 eV for Y on O (−, spin 2), 12.80 eV for O on Y (2−, spin 1/2) and 16.13 eV for O on Y (−). Where a defect costs more at a greater charge, by these energies it never takes that charge with the Fermi level in the gap. Interstitial O (2−) has 4 Y at 2.21 Å and 6 O at 2.62 to 2.67 Å.", "HSE06 often falls short in a gap this wide. DD-RSH-CAM, a hybrid whose exact exchange follows the crystal's screening in r²SCAN, puts the band edges 7.1 eV apart, by our DFT code and without spin–orbit coupling. In oxides that is often 0.5 eV or more too wide. With its edges in place of HSE06's, the same defects would give a p-type limit of 1.67 eV and an n-type limit of 0.39 eV. In our tests on four oxides and nitrides, published n-type limits lay within about 0.2 eV of DD-RSH-CAM's, and three p-type ones between the two hybrids'.", "O on Y (3+) is left out, since it doesn't hold that charge here, and takes electrons from the valence band or from distant atoms. Whether a defect holds a charge was tested only in PBEsol or r²SCAN, so a state that is left out might be held with the Fermi level between r²SCAN's band edge and HSE06's. The p-type limit lies beyond r²SCAN's own band edge, so such a state could pin the Fermi level sooner.", "A self-trapped electron in the perfect crystal, which isn't counted here, costs nothing with the Fermi level perhaps 0.41 eV below the conduction-band bottom, so by this method it pins the Fermi level there first.", "The remaining notes are on the crystal's structure and ground state.", "Only estimates put some other structures of this formula higher, so one may still be lower. They rest partly on a stored DFT result in ABINIT's r²SCAN, shifted by a fit to the scale of our DFT code's r²SCAN, and partly on structures that a learned potential relaxed, and DFT didn't."]}, "run_times": {"this_property": ["Our DFT code, r²SCAN single point (40 atoms, 3×3×3 k-mesh): 11 s on 4 vCPUs (Intel Xeon 6975P-C).", "Our DFT code, HSE06 single point with band energies (40 atoms, 2×2×2 k-mesh, bands at 2 k-points): 1.7 min on 16 vCPUs (AMD EPYC).", "Our DFT code, r²SCAN single point with band energies (40 atoms, 32 k-points, bands at 4 k-points): 79 s on 4 vCPUs (AMD EPYC 7R43).", "Our DFT code, r²SCAN DFPT Γ-point phonons, permittivity and Born charges with their ground state (40 atoms, 3×3×3 k-mesh, further k-points of its own for the field's response): 6 s on one H100 GPU.", "pydefect, finite-size charge corrections, 93 runs: 2 to 3 s each on 4 vCPUs, summing to 3.6 min.", "Our DFT code, r²SCAN DFPT permittivity and Born charges with their ground state (40 atoms, 3×3×3 k-mesh, further k-points of its own for the field's response): 73 s on 4 vCPUs (AMD EPYC 9R45).", "Our DFT code, RPA@r²SCAN dielectric matrix at one q-point with its ground state (40 atoms, 1 k-point, 2,492 empty bands, 100 eV screening cutoff): 53 s on 16 vCPUs (AMD EPYC).", "Our DFT code, DD-RSH-CAM single point (40 atoms, 2×2×2 k-mesh): 71 s on 16 vCPUs (AMD EPYC).", "Our DFT code, DD-RSH-CAM's screened stand-in single point with band energies (40 atoms, 2×2×2 k-mesh, bands at 2 k-points): 2.0 min on 16 vCPUs (AMD EPYC).", "Its runs, timed or not, include those on the perfect crystal, and any on an element, but not those behind its hull of competing phases."]}}